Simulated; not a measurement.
{"formula": "Sc4Pd3Au", "space_group": "R-3m", "property": "plasma frequency and Fermi velocity", "method": {"name": "r²SCAN", "program": "The DFT code and BoltzTraP2 26.3.1", "known_error": "In our tests on 28 metals, its plasma frequencies missed the measured ones by 13% in the median and were mostly too high, most of all in the magnets Fe and FeSn, at 1.7 and 2.6 times the measured."}, "notes": ["BoltzTraP2 interpolated the bands from 8570 irreducible k-points. The sums over the Fermi surface are at 300 K, without spin–orbit coupling. The plasma frequency is Drude's, unscreened. All electrons are taken to have one mean free path λ, which isn't calculated. Correlations that make electrons heavier are left out."], "structure": {"cell": {"a": 4.691, "c": 23.013}, "sites": [["Sc", "6c", 0, 0, 0.1233], ["Sc", "6c", 0, 0, 0.3737], ["Pd", "3a", 0, 0, 0], ["Pd", "6c", 0, 0, 0.252], ["Au", "3b", 0, 0, 0.5]], "relaxed_in": "r²SCAN", "starting_structure": "a calculated one from the Alexandria database"}, "values": {"plasma_frequency_eV": 5.63, "rms_fermi_velocity_1e5_m_per_s": 6.09, "resistivity_times_mean_free_path_1e-16_ohm_m2": 9.82, "lowest_plasma_frequency_eV": 5.46, "highest_plasma_frequency_eV": 5.71, "resistivity_times_mean_free_path_along_best_axis_1e-16_ohm_m2": 9.6, "resistivity_times_mean_free_path_along_worst_axis_1e-16_ohm_m2": 10.3}, "ground_state": {"method": "r²SCAN", "program": "dft", "energy_above_hull_meV_per_atom": 5, "magnetic_order": "none"}, "notes_on_the_results": {"notes": ["The plasma frequency is 5.71 eV in the ab plane and 5.46 along c, with a root mean square of 5.63. On their own k-mesh, these sums have 0.60 states per eV and atom at the Fermi level.", "The resistivity times λ is 9.60 × 10⁻¹⁶ Ω m² in the ab plane and 10.3 along c, with a harmonic mean of 9.82."]}, "run_times": {"this_property": ["r²SCAN single point with band energies, 2 runs (8 atoms, 338 k-points): 13 s (bands at 58 k-points) and 26 s (bands at 144 k-points) on 4 vCPUs (AMD EPYC).", "r²SCAN single point with band energies, 15 runs (8 atoms, 338 k-points): from 13 s (bands at 320 k-points) to 29 s (bands at 1,429 k-points) on 16 vCPUs (AMD EPYC), summing to 5.4 min.", "BoltzTraP2, band interpolation and Boltzmann transport, 5 runs (8 atoms, 6 bands): from 10 s (58 irreducible k-points) to 76 s (2,891 irreducible k-points) on 4 vCPUs (AMD EPYC), summing to 2.0 min.", "BoltzTraP2, band interpolation and Boltzmann transport (8 atoms, 6 bands, 8,570 irreducible k-points): 5.5 min on 32 vCPUs (AMD EPYC).", "Together these used 4.6 vCPU-hours."]}}